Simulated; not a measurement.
{"material": "amorphous Ge₄₄Te₅₆", "family": "infrared chalcogenide glasses", "design": {"base": "Ge", "second": "Te", "second_percent": 56, "third": null, "third_percent": 0, "fourth": null, "fourth_percent": 0}, "nominal_atomic_percent": {"Ge": 44.0, "Te": 56.0}, "method": "One cell of this glass, which learned potentials quenched from the melt and DFT then relaxed. One cell's values scatter about the glass's. The melts were cooled under a load, which was chosen to bring six trial glasses near their measured densities. So fast a quench leaves more disorder than a real glass has, and the composition may really crystallise or unmix. VASP then calculated the cells in r²SCAN+rVV10 at one k-point, without spin. A cell counts as relaxed if no force is over 0.15 eV/Å. A learned potential proposes how the ions follow a strain or a field, and directions in which it slides are pinned. That can leave one cell's modulus a fifth too high. The moduli are Voigt's averages, an upper bound. Neighbours are counted within 0.4 Å of the sum of their covalent radii but not across four-membered rings, and their means are over the atoms. The mean bond length averages each kind of bond's median. The formation energy is from the elements' crystals and molecules, whose runs had their own cutoff and k-meshes, with no correction. The electrons' responses are plain r²SCAN's. The spectrum is of independent electrons on a finer mesh, with the empty bands raised by HSE06's shift. Tauc's line is fitted where α is 100,000 to 400,000 per cm. The index is at 1550 nm, from that spectrum alone. The index leaves out the defects' absorption, below the Tauc gap or under 0.25 eV in r²SCAN. A nearly gapless cell's index can be a fifth from the others'.", "check_against_measurements": {"summary": "Against measurements on chalcogenide films and glasses, this method's mean error, and its root-mean-square error in a change, were: density 3% low and 4% (32 cases, and 1 with no value); Young's modulus 14% low and 20% (32 cases); index 7% high and 11% (18 cases); dielectric constant κ 4% high and 24% (8 cases, and 2 with no value); Tauc gap 22% low and 29% (27 cases). Over amorphous materials of all sorts, they were 1% high and 2% for 50 bond lengths, and 1% high and 13% for 53 coordination numbers. Between like materials the Tauc gap did no better than predicting no change. There were too few cases to judge dielectric constant κ. No formation energy or thermal conductivity was compared.", "properties": {"density": {"bar": "met", "least_change_taken_as_resolved": "10%"}, "Young's modulus": {"bar": "missed, with an error in a change of 20%, against a bar of 13% and 44% for predicting no change", "least_change_taken_as_resolved": "22%"}, "refractive index": {"bar": "missed, with an error in a change of 11%, against a bar of 3.5% and 22% for predicting no change", "least_change_taken_as_resolved": "13%"}, "mean bond length": {"bar": "missed, with an error in a change of 2.7% among films, against a bar of 2% and 22% for predicting no change", "least_change_taken_as_resolved": "4%"}, "mean coordination number": {"bar": "missed, with an error in a change of 13% (15% among films), against a bar of 10% and 69% for predicting no change", "least_change_taken_as_resolved": "17%"}}, "failed": {"Tauc gap, between like materials": "an error in a change of 29%, against a bar of 9% and 24% for predicting no change"}}, "atoms_in_the_cell": {"Ge": 44, "Te": 56}, "density_g_per_cm3": 5.713, "youngs_modulus_gpa": 32.494, "mean_coordination": 3.0, "mean_bond_length_angstrom": 2.768, "formation_energy_ev_per_atom": 0.057, "bulk_modulus_gpa": 22.869, "shear_modulus_gpa": 12.862, "failures": [], "structure_from_the_learned_potential": {"cubic_cell_side_angstrom": 14.393, "positions_angstrom": {"Ge": [[13.578, 7.317, 6.144], [11.754, 3.944, 6.181], [5.89, 10.332, 10.016], [13.482, 12.258, 10.398], [6.357, 7.219, 4.714], [11.963, 12.58, 12.691], [8.627, 7.921, 10.826], [8.346, 11.798, 12.668], [5.365, 14.291, 10.314], [10.512, 6.254, 10.917], [0.373, 0.984, 2.497], [12.93, 5.935, 13.294], [8.6, 3.918, 0.231], [2.751, 12.729, 9.391], [5.267, 7.158, 12.412], [1.788, 9.627, 11.364], [10.1, 8.042, 6.342], [0.545, 12.9, 3.07], [3.592, 5.085, 6.191], [0.997, 9.739, 1.154], [6.804, 3.223, 6.356], [9.823, 9.818, 3.635], [1.602, 13.061, 13.115], [11.207, 12.136, 0.811], [10.398, 1.61, 6.54], [1.208, 4.285, 6.636], [9.957, 11.501, 8.468], [5.368, 6.383, 2.543], [11.145, 1.341, 10.184], [11.469, 9.046, 13.903], [6.266, 12.841, 6.438], [7.317, 13.88, 2.132], [1.979, 6.194, 0.518], [9.6, 4.685, 4.227], [0.71, 2.864, 12.854], [4.249, 3.521, 11.86], [11.053, 11.792, 4.729], [2.945, 0.385, 7.523], [5.821, 0.894, 13.741], [3.269, 2.739, 1.347], [5.983, 6.783, 8.671], [3.525, 10.731, 3.934], [14.183, 5.361, 9.9], [11.676, 1.771, 13.855]], "Te": [[3.309, 8.666, 14.274], [7.237, 5.618, 11.041], [1.156, 6.706, 8.06], [7.575, 12.706, 10.211], [12.475, 3.388, 11.911], [12.985, 11.095, 2.551], [8.891, 12.959, 6.35], [11.828, 13.529, 8.621], [2.584, 2.44, 9.239], [6.728, 1.941, 11.529], [13.003, 7.521, 11.064], [0.71, 3.694, 1.056], [4.925, 3.654, 4.409], [9.2, 2.526, 8.759], [0.909, 10.714, 8.94], [10.314, 6.564, 13.605], [9.906, 0.305, 12.54], [9.978, 13.814, 2.459], [14.173, 0.693, 6.261], [13.804, 4.906, 4.653], [12.525, 1.174, 3.973], [10.632, 10.44, 11.589], [3.661, 11.609, 11.791], [10.954, 3.245, 1.439], [4.056, 7.975, 10.149], [6.073, 12.765, 0.032], [11.871, 10.158, 6.894], [13.469, 2.869, 8.123], [5.297, 9.129, 1.833], [1.266, 11.909, 5.366], [14.337, 10.823, 13.136], [4.728, 4.666, 14.364], [11.138, 7.59, 3.852], [2.617, 12.073, 1.653], [8.188, 5.745, 2.141], [2.552, 6.368, 3.234], [9.384, 10.14, 1.034], [4.659, 11.103, 7.56], [13.873, 7.299, 1.012], [4.668, 4.216, 8.504], [5.647, 0.722, 7.65], [13.624, 0.144, 0.146], [1.444, 8.849, 4.01], [7.326, 9.671, 4.554], [5.435, 13.347, 4.003], [4.38, 7.654, 6.37], [1.67, 5.248, 11.894], [8.576, 2.108, 4.559], [8.022, 5.798, 6.182], [3.239, 1.326, 13.324], [7.813, 8.933, 8.523], [0.729, 14.325, 10.768], [7.196, 9.187, 12.645], [11.542, 6.174, 7.702], [2.184, 1.783, 5.186], [6.77, 2.055, 1.492]]}}, "structure_relaxed_by_dft": {"cubic_cell_side_angstrom": 14.432, "positions_angstrom": {"Ge": [[13.699, 7.285, 6.117], [11.894, 3.877, 6.381], [5.849, 10.338, 10.047], [13.425, 12.335, 10.35], [6.425, 7.174, 4.77], [12.042, 12.64, 12.905], [8.742, 8.164, 10.818], [8.364, 11.899, 12.665], [5.427, 14.336, 10.399], [10.557, 6.396, 10.869], [14.422, 0.965, 2.743], [12.886, 6.05, 13.276], [8.492, 3.773, 0.2], [2.814, 12.733, 9.41], [5.425, 7.057, 12.407], [1.876, 9.704, 11.379], [10.154, 8.059, 6.327], [0.519, 12.914, 3.04], [3.576, 5.115, 6.249], [1.107, 9.739, 1.002], [6.904, 3.244, 6.281], [9.805, 9.718, 3.588], [1.602, 13.122, 13.005], [11.314, 12.157, 0.938], [10.369, 1.732, 6.556], [1.223, 4.183, 6.812], [9.917, 11.465, 8.323], [5.349, 6.062, 2.765], [11.319, 1.441, 10.031], [11.393, 9.157, 13.981], [6.176, 12.852, 6.491], [7.278, 13.775, 2.321], [2.07, 6.215, 0.498], [9.633, 4.843, 4.013], [0.743, 3.054, 12.89], [4.254, 3.552, 11.806], [11.119, 11.664, 4.697], [3.027, 0.46, 7.649], [5.801, 0.86, 13.805], [3.212, 2.58, 1.343], [6.071, 6.813, 8.636], [3.657, 10.733, 3.75], [14.257, 5.55, 9.919], [11.691, 1.884, 13.845]], "Te": [[3.382, 8.694, 14.226], [7.437, 5.702, 10.969], [1.201, 6.863, 8.04], [7.619, 12.718, 10.179], [12.503, 3.51, 11.872], [13.042, 10.988, 2.617], [8.824, 12.869, 6.206], [11.783, 13.547, 8.511], [2.62, 2.53, 9.375], [6.772, 1.995, 11.617], [13.067, 7.714, 11.16], [0.759, 3.74, 1.104], [4.961, 3.76, 4.378], [9.272, 2.722, 8.816], [0.921, 10.763, 8.998], [10.275, 6.66, 13.596], [10.01, 0.268, 12.571], [10.223, 14.092, 2.337], [14.405, 0.348, 6.57], [13.886, 4.769, 4.755], [12.277, 0.288, 4.273], [10.663, 10.516, 11.666], [3.789, 11.649, 11.825], [10.93, 3.384, 1.378], [4.14, 7.954, 10.198], [5.994, 12.791, 0.115], [11.997, 10.17, 6.835], [13.463, 2.726, 8.268], [5.258, 9.191, 1.973], [1.241, 12.144, 5.405], [14.407, 10.853, 13.138], [4.638, 4.644, 0.144], [11.12, 7.447, 3.76], [2.592, 12.065, 1.577], [7.999, 5.794, 1.986], [2.391, 6.396, 3.26], [9.317, 10.309, 1.051], [4.494, 11.141, 7.619], [13.967, 7.265, 0.975], [4.81, 4.304, 8.51], [5.786, 0.735, 7.727], [13.688, 0.319, 0.171], [1.488, 8.884, 4.178], [7.287, 9.652, 4.472], [5.166, 13.349, 4.103], [4.428, 7.663, 6.357], [1.772, 5.384, 11.898], [8.633, 2.128, 4.498], [8.182, 5.784, 6.178], [3.193, 1.365, 13.246], [7.878, 9.028, 8.454], [0.603, 0.0, 10.782], [7.138, 9.295, 12.652], [11.619, 6.239, 7.748], [2.127, 1.712, 5.332], [6.705, 1.985, 1.576]]}}, "run_times": ["melt and quench on a learned NEP in LAMMPS, and an anneal on PET-MAD-S 1.6, 6 runs (100 atoms): 686 to 1,038 s each on 4 vCPUs (Intel Xeon).", "r²SCAN+rVV10 relaxation in VASP, 6 runs (100 atoms): 483 to 2,418 s each on 16 vCPUs (AMD EPYC, Intel Xeon).", "r²SCAN response to a field in VASP, 2 runs (100 atoms): 1,969 to 2,316 s each on 16 vCPUs (AMD EPYC).", "r²SCAN+rVV10 force constants in VASP, 2 runs (100 atoms): 620 to 768 s each on 16 vCPUs (AMD EPYC).", "r²SCAN+rVV10 elastic constants in VASP, 6 runs (100 atoms): 798 to 1,278 s each on 16 vCPUs (AMD EPYC, Intel Xeon).", "HSE06 levels in VASP, 4 runs (100 atoms): 149 to 255 s each on 16 vCPUs (AMD EPYC, Intel Xeon).", "r²SCAN optical spectrum in VASP, 4 runs (100 atoms): 328 to 815 s each on 16 vCPUs (AMD EPYC, Intel Xeon).", "r²SCAN response to a field in VASP, with no result, 2 runs: 54 to 55 s each on 16 vCPUs (Intel Xeon)."]}